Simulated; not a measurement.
{"material": "Rh₃Se₈ on ZnSe(001)", "family": "metallic compounds on III–V and II–VI semiconductors", "design": {"semiconductor": "ZnSe", "face": "(001)", "contact": "Rh3Se8"}, "name": "Rh₃Se₈ on ZnSe(001)", "semiconductor": "ZnSe", "semiconductor_face": "(001)", "contact": "Rh3Se8", "contact_structure": "relaxed from COD 9008145", "contact_space_group": "R-3", "spin": "none, so any magnetic order is left out", "terminating_element": null, "segregated_element": null, "method": "Periodic cells of alternating semiconductor and contact, each with two interfaces and its own orientation of the contact, which takes the strain. The learned potential PET-MAD chose each cell's endings and arrangement. Our DFT code then relaxed all but the semiconductor's middle in r²SCAN (PAW, 480 eV). A barrier joins r²SCAN's Fermi level to the bulk's HSE06 band edges through the electrostatic potential in that middle, with spin–orbit coupling in the valence edge. It and the interface energy are means of the cell's two interfaces. The interface energy is against the bulk semiconductor and the strained contact, whose strain energy is the learned potential's, at the chemical potentials given, which are in the middle of any range that is left free, and against the pure element for any added atoms. That with no reservoir has each cell at the potentials that favour it least, of those that the two crystals allow. A relaxation has settled once its forces are under 0.12 eV/Å and the next step promises under 0.03 eV, or once they are under 0.35 eV/Å and two steps have gained under 0.03 eV.", "check_against_measurements": {"summary": "This method failed its comparison with measurements on such contacts. Against 47 published barriers of cleanly laid contacts on III–V crystals, nearly all pure metals and two on an antimony-covered face, it was 0.30 eV off (root mean square), and 0.19 eV too low on average. The difference between two contacts on one crystal was 0.22 eV off, which is worse than the 0.17 eV of predicting none, though the difference between two semiconductors under one metal did beat that. These compounds, the ordered alloys and interface energies are unchecked. So these values are this method's, and aren't known to be a real contact's.", "properties": {}}, "notes": ["every interface is clean and at 0 K; the search lets the outer 3 to 4 Å of each crystal mix, which for a reactive metal can take up most or all of the contact, as that may be only 11 Å thick", "the search is short and can miss the lowest arrangement, and the barriers have no image lowering or band bending", "the k-mesh is shifted to leave out the zone's centre, so states at a band's very edge aren't sampled; a negative barrier means that the Fermi level lies in the band, and its size is rough", "VASP supplied the band edges' small steps from the k-mesh to the true extrema, and the spin–orbit shift", "the comparison with measurements above has no II–VI crystal; in a separate one, electron barriers on ZnS, ZnTe and CdTe were nearly 0.4 eV too low"], "caution": "Some of these results are doubtful; see the notes after them.", "electron_barrier_eV": 1.69, "hole_barrier_eV": 0.6, "hse06_band_gap_eV": 2.29, "interface_energy_J_per_m2": 0.83, "interface_energy_with_no_reservoir_J_per_m2": 0.91, "values_are": "means over the cells", "cells_without_a_result": 0, "barrier_standard_error_eV": 0.15, "barrier_standard_error_is": "from these cells' scatter", "chemical_potentials_against_the_elements_eV": {"Zn": -1.39, "Se": -0.31, "Rh": -0.84}, "cells": [{"contact_face": "(11-20)", "contact_strains_percent": [-0.0, -5.4], "area_angstrom2": 96.3, "formula": "Rh20Se104Zn49", "electron_barrier_eV": 2.04, "hole_barrier_eV": 0.25, "interface_energy_J_per_m2": 0.92, "rough_electron_barriers_at_the_semiconductors_upper_and_lower_faces_from_the_field_in_its_middle_eV": [2.1, 1.97], "k_mesh": [4, 2, 1], "largest_force_eV_per_angstrom": 0.105, "relaxation_settled": true, "thickest_mixed_layer_angstrom": 0.0, "contact_atoms": 72, "contact_atoms_over_3.6_angstrom_from_the_semiconductors": 53, "structure_from_the_learned_potential": {"lattice_angstrom": [[8.015, 0.0, 0.0], [0.0, 12.022, 0.0], [-2.077, -1.133, 39.881]], "species": ["Se", "Se", "Rh", "Rh", "Rh", "Se", "Rh", "Se", "Se", "Se", "Se", "Se", "Se", "Se", "Rh", "Se", "Se", "Rh", "Se", "Se", "Zn", "Se", "Se", "Se", "Se", "Zn", "Se", "Se", "Zn", "Zn", "Zn", "Zn", "Zn", "Se", "Se", "Se", "Se", "Se", "Se", "Zn", "Zn", "Zn", "Zn", "Zn", "Zn", "Se", "Se", "Se", "Se", "Se", "Se", "Zn", "Zn", "Zn", "Zn", "Zn", "Zn", "Se", "Se", "Se", "Se", "Se", "Se", "Zn", "Zn", "Zn", "Zn", "Zn", "Zn", "Se", "Se", "Se", "Se", "Se", "Se", "Zn", "Zn", "Zn", "Zn", "Zn", "Zn", "Se", "Se", "Se", "Se", "Se", "Se", "Zn", "Zn", "Zn", "Zn", "Zn", "Zn", "Se", "Se", "Se", "Se", "Se", "Se", "Zn", "Zn", "Zn", "Zn", "Zn", "Zn", "Se", "Se", "Se", "Se", "Se", "Se", "Zn", "Zn", "Zn", "Zn", "Se", "Se", "Se", "Se", "Zn", "Se", "Se", "Se", "Zn", "Rh", "Rh", "Se", "Se", "Se", "Se", "Se", "Se", "Se", "Rh", "Rh", "Rh", "Se", "Rh", "Se", "Se", "Se", "Se", "Se", "Se", "Se", "Rh", "Rh", "Se", "Se", "Se", "Se", "Se", "Se", "Se", "Se", "Rh", "Rh", "Rh", "Rh", "Se", "Se", "Se", "Se", "Se", "Se", "Se", "Se", "Rh", "Rh", "Se", "Se", "Se", "Se"], "cartesian_positions_angstrom": [[6.171, 11.753, -17.031], [6.193, 5.756, -17.007], [2.156, 9.419, -16.11], [6.141, 9.459, -16.106], [2.124, 3.418, -16.08], [3.138, 7.14, -16.058], [6.159, 3.439, -16.056], [3.14, 1.127, -16.056], [1.221, 11.75, -16.045], [1.194, 5.757, -15.971], [6.146, 1.142, -15.044], [6.135, 7.167, -15.019], [4.118, 4.191, -14.847], [4.134, 10.062, -14.812], [0.148, 0.392, -14.009], [7.195, 10.137, -13.968], [1.147, 8.714, -13.933], [0.119, 6.433, -13.921], [1.129, 2.701, -13.892], [7.196, 4.124, -13.851], [4.069, 3.963, -12.409], [4.565, 1.766, -11.733], [0.412, 0.319, -11.557], [3.923, 6.128, -11.515], [7.993, 6.569, -11.403], [2.854, 0.253, -10.94], [3.844, 10.067, -11.251], [0.009, 10.045, -10.954], [5.933, 6.074, -10.159], [1.99, 5.888, -10.04], [5.789, 10.102, -9.845], [5.62, 2.046, -9.648], [2.105, 9.813, -9.593], [1.962, 3.851, -8.697], [5.972, 8.007, -8.511], [6.009, 4.122, -8.552], [2.11, -0.014, -8.455], [1.98, 7.783, -8.376], [6.022, 0.051, -8.377], [3.876, 4.054, -7.229], [0.096, 4.028, -7.191], [7.955, 7.994, -7.062], [0.094, 0.063, -7.086], [4.018, 7.962, -7.051], [4.013, 12.042, -6.974], [4.004, 2.076, -5.658], [4.007, 5.965, -5.646], [4.012, 9.986, -5.634], [0.005, 2.053, -5.663], [-0.013, 5.983, -5.653], [0.003, 10.034, -5.675], [6.011, 10.018, -4.25], [6.011, 2.004, -4.25], [6.011, 6.011, -4.25], [2.004, 10.018, -4.25], [2.004, 2.004, -4.25], [2.004, 6.011, -4.25], [6.011, 12.022, -2.834], [6.011, 4.007, -2.834], [6.011, 8.014, -2.834], [2.004, 12.022, -2.834], [2.004, 4.007, -2.834], [2.004, 8.014, -2.834], [0.0, 8.014, -1.417], [0.0, 0.0, -1.417], [0.0, 4.007, -1.417], [4.007, 8.014, -1.417], [4.007, 0.0, -1.417], [4.007, 4.007, -1.417], [0.0, 10.018, 0.0], [0.0, 2.004, 0.0], [0.0, 6.011, 0.0], [4.007, 10.018, 0.0], [4.007, 2.004, 0.0], [4.007, 6.011, 0.0], [2.004, 6.011, 1.417], [2.004, 10.018, 1.417], [2.004, 2.004, 1.417], [6.011, 6.011, 1.417], [6.011, 10.018, 1.417], [6.011, 2.004, 1.417], [2.004, 8.014, 2.834], [2.004, 12.022, 2.834], [2.004, 4.007, 2.834], [6.011, 8.014, 2.834], [6.011, 12.022, 2.834], [6.011, 4.007, 2.834], [4.007, 4.007, 4.25], [4.007, 8.014, 4.25], [4.007, 0.0, 4.25], [0.0, 4.007, 4.25], [0.0, 8.014, 4.25], [0.0, 0.0, 4.25], [4.012, 6.021, 5.68], [4.011, 10.004, 5.698], [4.02, 2.003, 5.62], [-0.0, 6.033, 5.67], [-0.012, 10.004, 5.663], [-0.006, 2.002, 5.592], [2.003, 2.005, 7.018], [6.025, 1.996, 7.053], [2.006, 5.943, 7.125], [1.972, 10.122, 7.12], [6.016, 5.952, 7.132], [6.038, 10.099, 7.155], [6.228, 3.952, 8.491], [1.794, 0.085, 8.474], [1.81, 3.938, 8.473], [6.161, 0.064, 8.523], [2.022, 8.036, 8.571], [5.996, 8.014, 8.637], [4.015, 4.163, 9.105], [3.96, 11.806, 9.243], [0.035, 7.505, 9.829], [3.967, 8.061, 10.124], [3.964, 5.62, 11.064], [3.972, 10.444, 11.245], [0.101, 5.672, 11.348], [0.038, 11.228, 11.467], [6.004, 5.864, 12.468], [1.094, 2.984, 12.851], [3.018, 1.596, 12.874], [0.991, 9.033, 12.884], [6.04, 11.495, 12.711], [2.101, 5.389, 12.935], [2.075, 11.247, 12.974], [2.992, 7.658, 13.055], [6.028, 1.822, 13.609], [6.015, 7.944, 13.706], [4.079, 4.607, 14.125], [4.054, 10.634, 14.234], [0.992, 0.021, 14.968], [0.966, 6.016, 14.976], [0.048, 2.299, 15.031], [0.027, 8.329, 15.089], [4.054, 2.286, 15.084], [7.098, 4.599, 15.076], [4.038, 8.314, 15.169], [7.117, 10.63, 15.162], [4.009, 6.011, 16.078], [4.005, 0.045, 16.136], [2.009, 9.029, 16.34], [2.022, 3.015, 16.286], [7.039, 1.588, 17.247], [7.036, 7.583, 17.267], [6.073, 11.334, 17.304], [6.066, 5.307, 17.264], [5.106, 9.042, 17.322], [5.092, 3.025, 17.274], [2.05, 1.583, 18.221], [2.056, 7.575, 18.237], [0.124, 10.628, 18.489], [0.117, 4.615, 18.471], [5.025, -0.002, 19.451], [5.025, 5.995, 19.422], [0.05, 2.312, 19.452], [0.054, 8.312, 19.457], [4.058, 2.306, 19.453], [4.063, 8.308, 19.456], [3.11, 10.628, 19.483], [3.103, 4.614, 19.478], [0.001, 0.002, 20.444], [-0.007, 6.001, 20.443], [6.06, 9.03, 20.681], [6.053, 3.029, 20.69], [3.036, 1.588, 21.634], [3.033, 7.581, 21.612], [2.073, 11.324, 21.642], [2.067, 5.303, 21.648], [1.098, 9.038, 21.629], [1.085, 3.028, 21.648], [6.078, 1.562, 22.593], [6.087, 7.573, 22.579]]}, "structure_relaxed_in_r2scan": {"lattice_angstrom": [[8.015, 0.0, 0.0], [0.0, 12.022, 0.0], [-2.078, -1.146, 39.88]], "species": ["Se", "Se", "Rh", "Rh", "Rh", "Se", "Rh", "Se", "Se", "Se", "Se", "Se", "Se", "Se", "Rh", "Se", "Se", "Rh", "Se", "Se", "Zn", "Se", "Se", "Se", "Se", "Zn", "Se", "Se", "Zn", "Zn", "Zn", "Zn", "Zn", "Se", "Se", "Se", "Se", "Se", "Se", "Zn", "Zn", "Zn", "Zn", "Zn", "Zn", "Se", "Se", "Se", "Se", "Se", "Se", "Zn", "Zn", "Zn", "Zn", "Zn", "Zn", "Se", "Se", "Se", "Se", "Se", "Se", "Zn", "Zn", "Zn", "Zn", "Zn", "Zn", "Se", "Se", "Se", "Se", "Se", "Se", "Zn", "Zn", "Zn", "Zn", "Zn", "Zn", "Se", "Se", "Se", "Se", "Se", "Se", "Zn", "Zn", "Zn", "Zn", "Zn", "Zn", "Se", "Se", "Se", "Se", "Se", "Se", "Zn", "Zn", "Zn", "Zn", "Zn", "Zn", "Se", "Se", "Se", "Se", "Se", "Se", "Zn", "Zn", "Zn", "Zn", "Se", "Se", "Se", "Se", "Zn", "Se", "Se", "Se", "Zn", "Rh", "Rh", "Se", "Se", "Se", "Se", "Se", "Se", "Se", "Rh", "Rh", "Rh", "Se", "Rh", "Se", "Se", "Se", "Se", "Se", "Se", "Se", "Rh", "Rh", "Se", "Se", "Se", "Se", "Se", "Se", "Se", "Se", "Rh", "Rh", "Rh", "Rh", "Se", "Se", "Se", "Se", "Se", "Se", "Se", "Se", "Rh", "Rh", "Se", "Se", "Se", "Se"], "cartesian_positions_angstrom": [[6.178, 11.73, -17.03], [6.197, 5.735, -16.999], [2.158, 9.425, -16.071], [6.18, 9.45, -16.092], [2.129, 3.424, -16.059], [3.143, 7.155, -16.049], [6.176, 3.431, -16.045], [3.133, 1.131, -16.046], [1.196, 11.767, -16.089], [1.184, 5.771, -16.018], [6.181, 1.129, -15.048], [6.164, 7.165, -15.001], [4.119, 4.18, -14.842], [4.15, 10.027, -14.777], [0.185, 0.386, -13.985], [7.192, 10.117, -13.946], [1.171, 8.739, -13.892], [0.159, 6.429, -13.922], [1.164, 2.738, -13.872], [7.194, 4.1, -13.846], [4.028, 3.965, -12.357], [4.581, 1.769, -11.746], [0.415, 0.308, -11.57], [3.901, 6.154, -11.543], [7.955, 6.533, -11.431], [2.912, 0.272, -10.879], [3.832, 10.071, -11.246], [-0.005, 10.054, -10.946], [5.9, 6.062, -10.142], [2.021, 5.908, -10.0], [5.768, 10.094, -9.82], [5.612, 2.064, -9.638], [2.099, 9.822, -9.571], [1.957, 3.854, -8.717], [5.962, 8.002, -8.525], [6.002, 4.13, -8.553], [2.108, 0.006, -8.46], [1.969, 7.797, -8.379], [6.022, 0.055, -8.395], [3.865, 4.052, -7.221], [0.098, 4.033, -7.188], [7.936, 7.987, -7.056], [0.075, 0.056, -7.069], [4.015, 7.958, -7.046], [4.018, 12.038, -6.97], [4.004, 2.074, -5.673], [4.005, 5.962, -5.656], [4.012, 9.988, -5.648], [0.007, 2.055, -5.679], [-0.013, 5.98, -5.662], [0.004, 10.032, -5.687], [6.011, 10.018, -4.25], [6.011, 2.004, -4.25], [6.011, 6.011, -4.25], [2.004, 10.018, -4.25], [2.004, 2.004, -4.25], [2.004, 6.011, -4.25], [6.011, 12.022, -2.834], [6.011, 4.007, -2.834], [6.011, 8.014, -2.834], [2.004, 12.022, -2.834], [2.004, 4.007, -2.834], [2.004, 8.014, -2.834], [0.0, 8.014, -1.417], [0.0, 0.0, -1.417], [0.0, 4.007, -1.417], [4.007, 8.014, -1.417], [4.007, 0.0, -1.417], [4.007, 4.007, -1.417], [0.0, 10.018, 0.0], [0.0, 2.004, 0.0], [0.0, 6.011, 0.0], [4.007, 10.018, 0.0], [4.007, 2.004, 0.0], [4.007, 6.011, 0.0], [2.004, 6.011, 1.417], [2.004, 10.018, 1.417], [2.004, 2.004, 1.417], [6.011, 6.011, 1.417], [6.011, 10.018, 1.417], [6.011, 2.004, 1.417], [2.004, 8.014, 2.834], [2.004, 12.022, 2.834], [2.004, 4.007, 2.834], [6.011, 8.014, 2.834], [6.011, 12.022, 2.834], [6.011, 4.007, 2.834], [4.007, 4.007, 4.25], [4.007, 8.014, 4.25], [4.007, 0.0, 4.25], [0.0, 4.007, 4.25], [0.0, 8.014, 4.25], [0.0, 0.0, 4.25], [4.014, 6.021, 5.687], [4.011, 10.008, 5.703], [4.022, 2.003, 5.64], [-0.0, 6.033, 5.677], [-0.016, 10.004, 5.669], [-0.01, 2.002, 5.606], [1.998, 2.012, 7.016], [6.026, 1.999, 7.065], [2.004, 5.937, 7.106], [1.97, 10.129, 7.096], [6.019, 5.94, 7.118], [6.033, 10.11, 7.138], [6.246, 3.958, 8.514], [1.775, 0.083, 8.475], [1.796, 3.944, 8.481], [6.172, 0.059, 8.543], [2.021, 8.046, 8.555], [5.99, 8.022, 8.626], [4.017, 4.149, 9.051], [3.954, 11.815, 9.189], [0.031, 7.521, 9.785], [3.966, 8.031, 10.064], [3.95, 5.615, 11.05], [3.96, 10.472, 11.237], [0.127, 5.705, 11.348], [0.065, 11.27, 11.445], [5.999, 5.879, 12.404], [1.097, 2.997, 12.851], [3.005, 1.571, 12.88], [0.972, 9.049, 12.897], [6.013, 11.494, 12.626], [2.115, 5.395, 12.935], [2.089, 11.241, 12.978], [2.985, 7.669, 13.054], [6.031, 1.814, 13.618], [6.021, 7.917, 13.73], [4.075, 4.593, 14.124], [4.066, 10.626, 14.247], [1.001, 0.025, 14.971], [0.973, 6.021, 14.973], [0.041, 2.298, 15.029], [0.024, 8.329, 15.095], [4.038, 2.274, 15.08], [7.096, 4.601, 15.1], [4.032, 8.3, 15.174], [7.116, 10.632, 15.161], [4.01, 6.005, 16.086], [4.008, 0.047, 16.156], [2.005, 9.028, 16.345], [2.013, 3.014, 16.285], [7.042, 1.586, 17.236], [7.043, 7.584, 17.269], [6.08, 11.331, 17.313], [6.069, 5.306, 17.272], [5.101, 9.03, 17.317], [5.082, 3.011, 17.26], [2.054, 1.567, 18.234], [2.063, 7.567, 18.255], [0.128, 10.611, 18.499], [0.118, 4.6, 18.476], [5.038, -0.004, 19.453], [5.035, 5.996, 19.422], [0.053, 2.303, 19.454], [0.058, 8.302, 19.468], [4.058, 2.295, 19.451], [4.066, 8.305, 19.459], [3.103, 10.616, 19.503], [3.1, 4.601, 19.494], [0.004, 0.003, 20.45], [-0.002, 6.0, 20.45], [6.057, 9.042, 20.673], [6.046, 3.036, 20.675], [3.04, 1.577, 21.646], [3.047, 7.574, 21.63], [2.067, 11.307, 21.652], [2.068, 5.292, 21.654], [1.098, 9.013, 21.651], [1.083, 3.008, 21.661], [6.094, 1.565, 22.6], [6.113, 7.566, 22.576]]}}, {"contact_face": "(10-11)", "contact_strains_percent": [-5.3, -6.4], "area_angstrom2": 64.2, "formula": "Rh16Se80Zn36", "electron_barrier_eV": 1.74, "hole_barrier_eV": 0.55, "interface_energy_J_per_m2": 0.36, "k_mesh": [4, 4, 1], "largest_force_eV_per_angstrom": 0.051, "relaxation_settled": true, "thickest_mixed_layer_angstrom": 0.0, "contact_atoms": 64, "contact_atoms_over_3.6_angstrom_from_the_semiconductors": 48, "structure_from_the_learned_potential": {"lattice_angstrom": [[8.015, 0.0, 0.0], [0.0, 8.015, 0.0], [-1.651, 2.554, 42.594]], "species": ["Se", "Se", "Se", "Se", "Rh", "Rh", "Rh", "Rh", "Se", "Se", "Se", "Se", "Se", "Se", "Se", "Se", "Zn", "Zn", "Zn", "Zn", "Se", "Se", "Se", "Se", "Zn", "Zn", "Zn", "Zn", "Se", "Se", "Se", "Se", "Zn", "Zn", "Zn", "Zn", "Se", "Se", "Se", "Se", "Zn", "Zn", "Zn", "Zn", "Se", "Se", "Se", "Se", "Zn", "Zn", "Zn", "Zn", "Se", "Se", "Se", "Se", "Zn", "Zn", "Zn", "Zn", "Se", "Se", "Se", "Se", "Zn", "Zn", "Zn", "Zn", "Se", "Se", "Se", "Se", "Zn", "Zn", "Zn", "Zn", "Se", "Se", "Se", "Se", "Zn", "Zn", "Zn", "Zn", "Se", "Se", "Se", "Se", "Se", "Se", "Se", "Se", "Rh", "Rh", "Rh", "Rh", "Se", "Se", "Se", "Se", "Se", "Se", "Se", "Se", "Rh", "Rh", "Se", "Se", "Se", "Se", "Se", "Se", "Se", "Se", "Rh", "Rh", "Rh", "Rh", "Se", "Se", "Se", "Se", "Se", "Se", "Se", "Se", "Rh", "Rh", "Se", "Se", "Se", "Se"], "cartesian_positions_angstrom": [[4.854, 7.734, -14.488], [0.846, 3.727, -14.488], [1.763, 6.81, -14.458], [5.77, 2.803, -14.458], [7.716, 5.745, -13.771], [3.709, 1.738, -13.77], [7.793, 1.669, -13.725], [3.786, 5.676, -13.725], [5.787, 4.559, -12.926], [1.78, 0.552, -12.926], [2.65, 3.75, -12.884], [6.657, 7.758, -12.884], [7.992, 2.505, -11.306], [3.984, 6.513, -11.307], [0.085, 6.097, -11.256], [4.093, 2.089, -11.256], [1.977, 1.926, -9.996], [5.984, 5.933, -9.996], [2.122, 5.943, -9.914], [6.13, 1.935, -9.914], [1.987, 7.994, -8.496], [5.994, 3.987, -8.496], [2.019, 3.959, -8.502], [6.027, 7.966, -8.502], [8.015, 4.02, -7.107], [4.008, 0.013, -7.107], [-0.002, -0.001, -7.076], [4.005, 4.006, -7.076], [4.006, 6.02, -5.663], [4.008, 2.0, -5.655], [0.001, 6.007, -5.655], [-0.002, 2.012, -5.663], [6.011, 2.004, -4.25], [6.011, 6.011, -4.25], [2.004, 2.004, -4.25], [2.004, 6.011, -4.25], [6.011, 4.007, -2.834], [6.011, 8.014, -2.834], [2.004, 4.007, -2.834], [2.004, 8.014, -2.834], [0.0, 8.014, -1.417], [0.0, 4.007, -1.417], [4.007, 8.014, -1.417], [4.007, 4.007, -1.417], [0.0, 2.004, 0.0], [0.0, 6.011, 0.0], [4.007, 2.004, 0.0], [4.007, 6.011, 0.0], [2.004, 6.011, 1.417], [2.004, 2.004, 1.417], [6.011, 6.011, 1.417], [6.011, 2.004, 1.417], [2.004, 8.014, 2.834], [2.004, 4.007, 2.834], [6.011, 8.014, 2.834], [6.011, 4.007, 2.834], [4.007, 4.007, 4.25], [4.007, 8.014, 4.25], [0.0, 4.007, 4.25], [0.0, 0.0, 4.25], [4.006, 6.01, 5.662], [4.004, 2.004, 5.663], [-0.003, 6.012, 5.663], [-0.001, 2.003, 5.662], [2.003, 6.007, 7.089], [6.01, 2.0, 7.089], [6.008, 6.016, 7.094], [2.001, 2.008, 7.094], [2.006, -0.002, 8.49], [6.013, 4.005, 8.49], [5.997, 0.003, 8.504], [1.99, 4.01, 8.504], [0.0, 8.009, 9.913], [4.007, 4.002, 9.913], [7.996, 4.021, 9.947], [3.989, 0.014, 9.947], [0.044, 1.989, 11.328], [4.052, 5.996, 11.328], [0.014, 6.03, 11.349], [4.021, 2.023, 11.349], [2.09, 5.9, 12.761], [6.097, 1.892, 12.761], [6.058, 6.017, 12.835], [2.051, 2.01, 12.835], [1.895, 7.92, 14.1], [5.902, 3.913, 14.1], [5.488, 0.028, 14.138], [1.481, 4.035, 14.138], [0.175, 1.435, 15.75], [4.182, 5.442, 15.75], [3.36, 2.274, 15.767], [7.367, 6.282, 15.767], [2.256, 4.249, 16.582], [6.264, 0.242, 16.582], [2.217, 0.34, 16.603], [6.224, 4.347, 16.603], [5.147, 2.284, 17.319], [1.14, 6.291, 17.318], [0.211, 3.191, 17.331], [4.218, 7.198, 17.331], [6.15, 5.233, 18.9], [2.143, 1.226, 18.9], [3.162, 4.37, 18.917], [7.169, 0.362, 18.917], [0.201, 6.289, 19.644], [4.208, 2.282, 19.644], [5.26, 0.188, 20.336], [1.252, 4.195, 20.336], [2.264, 7.359, 20.366], [6.272, 3.351, 20.366], [7.252, 6.28, 21.948], [3.245, 2.273, 21.948], [4.169, 5.402, 21.94], [0.162, 1.395, 21.94], [2.169, 4.276, 22.715], [6.176, 0.269, 22.715], [2.169, 0.267, 22.722], [6.176, 4.274, 22.722], [4.18, 7.156, 23.495], [0.173, 3.149, 23.495], [1.093, 6.28, 23.49], [5.1, 2.273, 23.49], [6.085, 5.198, 25.081], [2.078, 1.191, 25.081], [3.083, 4.364, 25.093], [7.09, 0.357, 25.093], [0.128, 6.277, 25.798], [4.136, 2.27, 25.798], [5.178, 0.184, 26.51], [1.171, 4.192, 26.51], [2.195, 7.327, 26.554], [6.203, 3.32, 26.554]]}, "structure_relaxed_in_r2scan": {"lattice_angstrom": [[8.015, 0.0, 0.0], [0.0, 8.015, 0.0], [-1.625, 2.552, 42.58]], "species": ["Se", "Se", "Se", "Se", "Rh", "Rh", "Rh", "Rh", "Se", "Se", "Se", "Se", "Se", "Se", "Se", "Se", "Zn", "Zn", "Zn", "Zn", "Se", "Se", "Se", "Se", "Zn", "Zn", "Zn", "Zn", "Se", "Se", "Se", "Se", "Zn", "Zn", "Zn", "Zn", "Se", "Se", "Se", "Se", "Zn", "Zn", "Zn", "Zn", "Se", "Se", "Se", "Se", "Zn", "Zn", "Zn", "Zn", "Se", "Se", "Se", "Se", "Zn", "Zn", "Zn", "Zn", "Se", "Se", "Se", "Se", "Zn", "Zn", "Zn", "Zn", "Se", "Se", "Se", "Se", "Zn", "Zn", "Zn", "Zn", "Se", "Se", "Se", "Se", "Zn", "Zn", "Zn", "Zn", "Se", "Se", "Se", "Se", "Se", "Se", "Se", "Se", "Rh", "Rh", "Rh", "Rh", "Se", "Se", "Se", "Se", "Se", "Se", "Se", "Se", "Rh", "Rh", "Se", "Se", "Se", "Se", "Se", "Se", "Se", "Se", "Rh", "Rh", "Rh", "Rh", "Se", "Se", "Se", "Se", "Se", "Se", "Se", "Se", "Rh", "Rh", "Se", "Se", "Se", "Se"], "cartesian_positions_angstrom": [[4.866, 7.74, -14.474], [0.859, 3.733, -14.474], [1.761, 6.809, -14.462], [5.768, 2.801, -14.462], [7.707, 5.755, -13.779], [3.7, 1.748, -13.779], [7.802, 1.66, -13.718], [3.795, 5.668, -13.718], [5.798, 4.572, -12.924], [1.79, 0.565, -12.924], [2.686, 3.751, -12.848], [6.693, 7.758, -12.848], [7.974, 2.524, -11.321], [3.967, 6.531, -11.321], [0.097, 6.082, -11.252], [4.104, 2.074, -11.252], [1.966, 1.927, -10.006], [5.973, 5.935, -10.006], [2.134, 5.954, -9.885], [6.142, 1.947, -9.885], [1.983, 8.001, -8.501], [5.991, 3.994, -8.501], [2.012, 3.951, -8.516], [6.019, 7.958, -8.516], [8.013, 4.016, -7.102], [4.006, 0.009, -7.102], [-0.009, -0.007, -7.072], [3.999, 4.0, -7.072], [4.004, 6.016, -5.676], [4.008, 1.996, -5.667], [0.001, 6.003, -5.667], [-0.003, 2.009, -5.676], [6.011, 2.004, -4.25], [6.011, 6.011, -4.25], [2.004, 2.004, -4.25], [2.004, 6.011, -4.25], [6.011, 4.007, -2.834], [6.011, 8.014, -2.834], [2.004, 4.007, -2.834], [2.004, 8.014, -2.834], [0.0, 8.014, -1.417], [0.0, 4.007, -1.417], [4.007, 8.014, -1.417], [4.007, 4.007, -1.417], [0.0, 2.004, 0.0], [0.0, 6.011, 0.0], [4.007, 2.004, 0.0], [4.007, 6.011, 0.0], [2.004, 6.011, 1.417], [2.004, 2.004, 1.417], [6.011, 6.011, 1.417], [6.011, 2.004, 1.417], [2.004, 8.014, 2.834], [2.004, 4.007, 2.834], [6.011, 8.014, 2.834], [6.011, 4.007, 2.834], [4.007, 4.007, 4.25], [4.007, 8.014, 4.25], [0.0, 4.007, 4.25], [0.0, 0.0, 4.25], [4.011, 6.011, 5.67], [4.009, 2.005, 5.672], [0.002, 6.012, 5.672], [0.004, 2.003, 5.67], [2.008, 6.006, 7.086], [6.015, 1.999, 7.086], [6.013, 6.017, 7.092], [2.005, 2.01, 7.092], [2.013, -0.001, 8.502], [6.02, 4.006, 8.502], [6.007, 0.004, 8.518], [2.0, 4.011, 8.518], [0.011, 8.009, 9.913], [4.018, 4.002, 9.913], [8.003, 4.024, 9.943], [3.996, 0.017, 9.943], [0.056, 1.996, 11.336], [4.063, 6.003, 11.336], [0.017, 6.031, 11.363], [4.024, 2.024, 11.363], [2.094, 5.886, 12.742], [6.101, 1.879, 12.742], [6.056, 6.02, 12.837], [2.049, 2.013, 12.837], [1.896, 7.91, 14.094], [5.903, 3.902, 14.094], [5.464, 0.045, 14.162], [1.457, 4.052, 14.162], [0.158, 1.426, 15.763], [4.166, 5.434, 15.763], [3.322, 2.268, 15.736], [7.33, 6.275, 15.736], [2.253, 4.235, 16.599], [6.26, 0.228, 16.599], [2.198, 0.352, 16.601], [6.205, 4.359, 16.601], [5.131, 2.284, 17.299], [1.124, 6.291, 17.299], [0.194, 3.193, 17.354], [4.201, 7.2, 17.354], [6.141, 5.242, 18.893], [2.134, 1.235, 18.893], [3.16, 4.348, 18.916], [7.167, 0.341, 18.916], [0.207, 6.282, 19.634], [4.214, 2.275, 19.634], [5.253, 0.182, 20.338], [1.246, 4.189, 20.338], [2.268, 7.361, 20.36], [6.275, 3.354, 20.36], [7.266, 6.28, 21.944], [3.259, 2.272, 21.944], [4.168, 5.398, 21.935], [0.161, 1.39, 21.935], [2.176, 4.279, 22.709], [6.183, 0.272, 22.709], [2.176, 0.27, 22.711], [6.184, 4.277, 22.711], [4.192, 7.168, 23.491], [0.185, 3.161, 23.491], [1.098, 6.284, 23.481], [5.105, 2.277, 23.481], [6.086, 5.193, 25.069], [2.079, 1.186, 25.069], [3.098, 4.364, 25.081], [7.105, 0.356, 25.081], [0.13, 6.275, 25.778], [4.137, 2.268, 25.778], [5.186, 0.189, 26.501], [1.178, 4.196, 26.501], [2.207, 7.323, 26.553], [6.214, 3.315, 26.553]]}}, {"contact_face": "(11-20)", "contact_strains_percent": [0.5, -6.0], "area_angstrom2": 96.3, "formula": "Rh21Se112Zn48", "electron_barrier_eV": 1.33, "hole_barrier_eV": 0.96, "interface_energy_J_per_m2": 0.95, "rough_electron_barriers_at_the_semiconductors_upper_and_lower_faces_from_the_field_in_its_middle_eV": [1.45, 1.21], "k_mesh": [6, 2, 1], "largest_force_eV_per_angstrom": 0.095, "relaxation_settled": true, "thickest_mixed_layer_angstrom": 0.0, "contact_atoms": 78, "contact_atoms_over_3.6_angstrom_from_the_semiconductors": 59, "structure_from_the_learned_potential": {"lattice_angstrom": [[4.007, 4.007, 0.0], [-12.022, 12.022, 0.0], [7.1, -4.284, 41.044]], "species": ["Se", "Se", "Se", "Se", "Rh", "Rh", "Se", "Se", "Se", "Se", "Se", "Se", "Se", "Se", "Se", "Se", "Se", "Se", "Se", "Zn", "Zn", "Zn", "Zn", "Zn", "Zn", "Se", "Se", "Se", "Se", "Se", "Se", "Zn", "Zn", "Zn", "Zn", "Zn", "Zn", "Se", "Se", "Se", "Se", "Se", "Se", "Zn", "Zn", "Zn", "Zn", "Zn", "Zn", "Se", "Se", "Se", "Se", "Se", "Se", "Zn", "Zn", "Zn", "Zn", "Zn", "Zn", "Se", "Se", "Se", "Se", "Se", "Se", "Zn", "Zn", "Zn", "Zn", "Zn", "Zn", "Se", "Se", "Se", "Se", "Se", "Se", "Zn", "Zn", "Zn", "Zn", "Zn", "Zn", "Se", "Se", "Se", "Se", "Se", "Se", "Zn", "Zn", "Zn", "Zn", "Zn", "Zn", "Se", "Se", "Se", "Se", "Se", "Se", "Zn", "Zn", "Zn", "Zn", "Zn", "Zn", "Se", "Se", "Se", "Se", "Se", "Se", "Se", "Se", "Se", "Se", "Rh", "Rh", "Se", "Se", "Se", "Rh", "Se", "Se", "Se", "Se", "Se", "Se", "Rh", "Rh", "Rh", "Rh", "Se", "Se", "Se", "Se", "Se", "Se", "Se", "Se", "Rh", "Rh", "Se", "Se", "Se", "Se", "Se", "Se", "Se", "Se", "Rh", "Rh", "Rh", "Rh", "Se", "Se", "Se", "Se", "Se", "Se", "Se", "Se", "Rh", "Rh", "Se", "Se", "Se", "Se", "Se", "Se", "Se", "Se", "Rh", "Rh", "Rh", "Rh", "Se", "Se"], "cartesian_positions_angstrom": [[-9.145, 14.513, -15.189], [-3.145, 8.553, -15.225], [-3.644, 5.084, -14.995], [-9.567, 11.001, -14.89], [1.786, 4.515, -14.289], [-4.144, 10.468, -14.168], [0.073, 1.3, -14.186], [-6.426, 9.659, -14.163], [-0.46, 3.628, -14.159], [-5.906, 7.34, -14.11], [-2.762, 6.264, -13.123], [-8.49, 11.948, -12.924], [0.793, 6.319, -12.925], [-4.065, 9.812, -11.69], [-8.312, 10.028, -11.494], [-3.939, 5.337, -11.273], [-8.156, 15.019, -11.226], [0.123, 5.166, -10.978], [-0.035, 1.42, -10.965], [-6.113, 6.165, -10.321], [-6.034, 10.14, -10.294], [-10.158, 10.255, -9.916], [-1.977, 5.946, -9.883], [2.023, 2.094, -9.74], [2.012, 5.857, -9.586], [-6.036, 8.098, -8.762], [-6.031, 12.085, -8.703], [-2.014, 8.087, -8.694], [-2.009, 3.962, -8.391], [-9.909, 12.083, -8.352], [1.972, 3.921, -8.141], [-8.001, 8.014, -7.252], [-4.043, 8.055, -7.245], [-0.108, 8.064, -7.122], [-7.868, 11.968, -7.064], [-11.926, 11.986, -6.978], [-0.086, 4.002, -6.894], [-7.992, 9.954, -5.693], [-7.98, 13.965, -5.626], [-4.026, 6.073, -5.723], [-4.014, 10.036, -5.752], [-0.008, 1.967, -5.582], [-0.027, 6.081, -5.64], [-2.004, 10.018, -4.25], [-6.011, 10.018, -4.25], [2.004, 6.011, -4.25], [-2.004, 6.011, -4.25], [-6.011, 14.025, -4.25], [2.004, 2.004, -4.25], [-6.011, 8.014, -2.834], [-6.011, 12.022, -2.834], [-2.004, 4.007, -2.834], [-2.004, 8.014, -2.834], [-10.018, 12.022, -2.834], [2.004, 4.007, -2.834], [0.0, 8.014, -1.417], [-4.007, 8.014, -1.417], [4.007, 4.007, -1.417], [0.0, 4.007, -1.417], [-4.007, 12.022, -1.417], [-8.014, 12.022, -1.417], [-4.007, 6.011, 0.0], [-4.007, 10.018, 0.0], [0.0, 2.004, 0.0], [0.0, 6.011, 0.0], [-8.014, 10.018, 0.0], [-8.014, 14.025, 0.0], [2.004, 6.011, 1.417], [-2.004, 6.011, 1.417], [-6.011, 14.025, 1.417], [2.004, 2.004, 1.417], [-2.004, 10.018, 1.417], [-6.011, 10.018, 1.417], [-2.004, 4.007, 2.834], [-2.004, 8.014, 2.834], [-10.018, 12.022, 2.834], [2.004, 4.007, 2.834], [-6.011, 8.014, 2.834], [-6.011, 12.022, 2.834], [4.007, 4.007, 4.25], [0.0, 4.007, 4.25], [-4.007, 12.022, 4.25], [-8.014, 12.022, 4.25], [0.0, 8.014, 4.25], [-4.007, 8.014, 4.25], [-0.051, 2.02, 5.679], [0.016, 6.019, 5.694], [-8.013, 10.012, 5.646], [-8.046, 14.03, 5.648], [-3.982, 5.997, 5.68], [-3.978, 10.009, 5.648], [-5.99, 9.893, 7.025], [-10.036, 10.036, 7.024], [1.967, 2.106, 7.06], [-1.982, 9.989, 7.095], [-1.975, 5.984, 7.136], [-2.028, 2.064, 7.19], [-5.969, 11.955, 8.329], [-10.144, 12.078, 8.393], [-2.063, 8.006, 8.521], [-5.922, 7.968, 8.545], [1.981, 4.028, 8.598], [-1.926, 4.046, 8.655], [-8.047, 12.074, 9.532], [-4.015, 11.866, 9.787], [-4.045, 4.158, 9.912], [-0.021, 0.18, 10.02], [-3.915, 7.954, 10.174], [0.088, 3.859, 10.221], [-7.967, 10.046, 10.887], [-8.014, 13.959, 11.012], [-0.178, 6.122, 11.268], [-4.463, 5.99, 11.464], [-3.763, 10.081, 11.487], [0.257, 1.904, 11.698], [-5.888, 13.629, 12.195], [-2.646, 3.396, 12.642], [-5.679, 9.807, 12.933], [-2.354, 8.258, 13.942], [-1.059, 2.167, 13.978], [-4.032, 5.069, 13.946], [-7.926, 12.042, 14.039], [-8.485, 14.404, 14.092], [-1.776, 5.978, 14.038], [-10.204, 11.195, 14.056], [1.266, 4.528, 14.794], [-4.628, 10.611, 14.895], [-5.146, 7.09, 15.01], [0.833, 1.152, 15.136], [-9.769, 9.914, 16.058], [-3.783, 3.939, 16.058], [2.397, 2.714, 16.21], [-3.573, 8.639, 16.104], [-6.634, 11.677, 16.143], [-0.591, 5.67, 16.144], [-1.451, 3.357, 16.082], [-7.453, 9.384, 16.103], [-0.027, 0.224, 17.186], [-6.001, 6.21, 17.058], [-8.592, 12.698, 17.331], [-2.582, 6.674, 17.305], [-5.362, 11.351, 18.28], [0.632, 5.364, 18.306], [-7.089, 8.15, 18.261], [-1.101, 2.154, 18.296], [1.159, 2.998, 18.335], [-4.816, 8.97, 18.277], [-7.622, 13.67, 19.28], [-1.61, 7.666, 19.258], [-8.178, 10.116, 19.426], [-2.19, 4.14, 19.422], [-6.746, 6.947, 20.428], [-0.752, 0.962, 20.458], [-6.595, 11.679, 20.452], [-0.596, 5.685, 20.452], [-3.59, 8.676, 20.446], [2.402, 2.689, 20.462], [-10.467, 12.426, 20.44], [-4.444, 6.397, 20.454], [-9.019, 9.233, 21.463], [-3.007, 3.22, 21.458], [-5.578, 9.691, 21.641], [0.412, 3.703, 21.642], [-2.349, 8.364, 22.607], [-8.38, 14.403, 22.596], [-4.083, 5.173, 22.615], [-10.118, 11.21, 22.592], [-7.838, 12.021, 22.598], [-1.816, 6.0, 22.62], [-4.614, 10.645, 23.614], [1.394, 4.697, 23.582], [-5.147, 7.085, 23.82], [0.834, 1.138, 23.761], [-3.725, 3.978, 24.785], [-9.779, 10.017, 24.756], [-3.589, 8.665, 24.791], [2.397, 2.716, 24.754], [-0.558, 5.702, 24.776], [-6.6, 11.721, 24.76], [-7.466, 9.469, 24.754], [-1.421, 3.426, 24.834]]}, "structure_relaxed_in_r2scan": {"lattice_angstrom": [[4.007, 4.007, 0.0], [-12.022, 12.022, 0.0], [7.064, -4.283, 41.042]], "species": ["Se", "Se", "Se", "Se", "Rh", "Rh", "Se", "Se", "Se", "Se", "Se", "Se", "Se", "Se", "Se", "Se", "Se", "Se", "Se", "Zn", "Zn", "Zn", "Zn", "Zn", "Zn", "Se", "Se", "Se", "Se", "Se", "Se", "Zn", "Zn", "Zn", "Zn", "Zn", "Zn", "Se", "Se", "Se", "Se", "Se", "Se", "Zn", "Zn", "Zn", "Zn", "Zn", "Zn", "Se", "Se", "Se", "Se", "Se", "Se", "Zn", "Zn", "Zn", "Zn", "Zn", "Zn", "Se", "Se", "Se", "Se", "Se", "Se", "Zn", "Zn", "Zn", "Zn", "Zn", "Zn", "Se", "Se", "Se", "Se", "Se", "Se", "Zn", "Zn", "Zn", "Zn", "Zn", "Zn", "Se", "Se", "Se", "Se", "Se", "Se", "Zn", "Zn", "Zn", "Zn", "Zn", "Zn", "Se", "Se", "Se", "Se", "Se", "Se", "Zn", "Zn", "Zn", "Zn", "Zn", "Zn", "Se", "Se", "Se", "Se", "Se", "Se", "Se", "Se", "Se", "Se", "Rh", "Rh", "Se", "Se", "Se", "Rh", "Se", "Se", "Se", "Se", "Se", "Se", "Rh", "Rh", "Rh", "Rh", "Se", "Se", "Se", "Se", "Se", "Se", "Se", "Se", "Rh", "Rh", "Se", "Se", "Se", "Se", "Se", "Se", "Se", "Se", "Rh", "Rh", "Rh", "Rh", "Se", "Se", "Se", "Se", "Se", "Se", "Se", "Se", "Rh", "Rh", "Se", "Se", "Se", "Se", "Se", "Se", "Se", "Se", "Rh", "Rh", "Rh", "Rh", "Se", "Se"], "cartesian_positions_angstrom": [[-9.107, 14.494, -15.21], [-3.117, 8.537, -15.242], [-3.61, 5.081, -14.982], [-9.537, 10.978, -14.888], [1.824, 4.492, -14.251], [-4.132, 10.466, -14.179], [0.105, 1.308, -14.162], [-6.405, 9.656, -14.152], [-0.423, 3.642, -14.132], [-5.897, 7.332, -14.089], [-2.751, 6.249, -13.09], [-8.466, 11.95, -12.918], [0.85, 6.349, -12.909], [-4.086, 9.938, -11.69], [-8.352, 10.024, -11.513], [-3.957, 5.31, -11.268], [-8.184, 15.038, -11.226], [0.102, 5.174, -11.002], [-0.038, 1.422, -10.956], [-6.12, 6.146, -10.302], [-6.077, 10.134, -10.286], [-10.18, 10.266, -9.909], [-1.996, 5.927, -9.876], [2.011, 2.102, -9.714], [1.986, 5.851, -9.584], [-6.049, 8.097, -8.766], [-6.038, 12.088, -8.706], [-2.022, 8.072, -8.695], [-2.015, 3.952, -8.385], [-9.912, 12.085, -8.35], [1.967, 3.926, -8.128], [-8.007, 8.014, -7.252], [-4.053, 8.058, -7.247], [-0.118, 8.064, -7.119], [-7.862, 11.964, -7.061], [-11.928, 11.987, -6.97], [-0.098, 4.003, -6.888], [-7.993, 9.953, -5.698], [-7.978, 13.963, -5.631], [-4.029, 6.075, -5.73], [-4.015, 10.036, -5.76], [-0.008, 1.968, -5.582], [-0.029, 6.082, -5.642], [-2.004, 10.018, -4.25], [-6.011, 10.018, -4.25], [2.004, 6.011, -4.25], [-2.004, 6.011, -4.25], [-6.011, 14.025, -4.25], [2.004, 2.004, -4.25], [-6.011, 8.014, -2.834], [-6.011, 12.022, -2.834], [-2.004, 4.007, -2.834], [-2.004, 8.014, -2.834], [-10.018, 12.022, -2.834], [2.004, 4.007, -2.834], [0.0, 8.014, -1.417], [-4.007, 8.014, -1.417], [4.007, 4.007, -1.417], [0.0, 4.007, -1.417], [-4.007, 12.022, -1.417], [-8.014, 12.022, -1.417], [-4.007, 6.011, 0.0], [-4.007, 10.018, 0.0], [0.0, 2.004, 0.0], [0.0, 6.011, 0.0], [-8.014, 10.018, 0.0], [-8.014, 14.025, 0.0], [2.004, 6.011, 1.417], [-2.004, 6.011, 1.417], [-6.011, 14.025, 1.417], [2.004, 2.004, 1.417], [-2.004, 10.018, 1.417], [-6.011, 10.018, 1.417], [-2.004, 4.007, 2.834], [-2.004, 8.014, 2.834], [-10.018, 12.022, 2.834], [2.004, 4.007, 2.834], [-6.011, 8.014, 2.834], [-6.011, 12.022, 2.834], [4.007, 4.007, 4.25], [0.0, 4.007, 4.25], [-4.007, 12.022, 4.25], [-8.014, 12.022, 4.25], [0.0, 8.014, 4.25], [-4.007, 8.014, 4.25], [-0.051, 2.024, 5.682], [0.015, 6.02, 5.692], [-8.012, 10.012, 5.647], [-8.051, 14.033, 5.648], [-3.979, 5.998, 5.678], [-3.973, 10.009, 5.644], [-5.986, 9.892, 7.021], [-10.039, 10.043, 7.019], [1.966, 2.115, 7.063], [-1.979, 9.99, 7.086], [-1.974, 5.996, 7.129], [-2.031, 2.066, 7.187], [-5.973, 11.961, 8.309], [-10.148, 12.086, 8.384], [-2.067, 8.017, 8.519], [-5.921, 7.962, 8.531], [1.982, 4.039, 8.598], [-1.938, 4.059, 8.637], [-8.047, 12.072, 9.527], [-4.027, 11.865, 9.764], [-4.051, 4.175, 9.895], [-0.012, 0.194, 10.025], [-3.941, 7.968, 10.156], [0.07, 3.857, 10.187], [-7.953, 10.035, 10.868], [-8.009, 13.966, 11.005], [-0.209, 6.131, 11.237], [-4.46, 5.996, 11.482], [-3.766, 10.084, 11.458], [0.254, 1.942, 11.696], [-5.898, 13.681, 12.205], [-2.686, 3.371, 12.619], [-5.687, 9.821, 12.896], [-2.338, 8.242, 13.911], [-1.075, 2.174, 13.983], [-4.032, 5.059, 13.954], [-7.93, 12.038, 14.033], [-8.45, 14.412, 14.069], [-1.781, 5.962, 14.037], [-10.179, 11.187, 14.11], [1.257, 4.545, 14.777], [-4.638, 10.61, 14.887], [-5.134, 7.09, 15.004], [0.856, 1.162, 15.107], [-9.753, 9.879, 16.114], [-3.783, 3.932, 16.072], [2.418, 2.732, 16.183], [-3.563, 8.642, 16.077], [-6.635, 11.641, 16.133], [-0.593, 5.654, 16.146], [-1.464, 3.348, 16.102], [-7.467, 9.354, 16.106], [-0.03, 0.238, 17.164], [-6.006, 6.2, 17.045], [-8.585, 12.711, 17.301], [-2.566, 6.661, 17.3], [-5.354, 11.337, 18.255], [0.63, 5.349, 18.29], [-7.082, 8.144, 18.247], [-1.109, 2.151, 18.288], [1.161, 2.989, 18.317], [-4.816, 8.963, 18.259], [-7.626, 13.665, 19.287], [-1.612, 7.67, 19.276], [-8.161, 10.114, 19.436], [-2.187, 4.142, 19.444], [-6.737, 6.936, 20.413], [-0.743, 0.95, 20.438], [-6.591, 11.671, 20.452], [-0.595, 5.681, 20.452], [-3.589, 8.666, 20.449], [2.409, 2.674, 20.462], [-10.464, 12.416, 20.465], [-4.443, 6.389, 20.484], [-9.018, 9.216, 21.446], [-3.011, 3.206, 21.455], [-5.568, 9.679, 21.634], [0.421, 3.692, 21.627], [-2.346, 8.352, 22.616], [-8.374, 14.395, 22.613], [-4.084, 5.166, 22.631], [-10.108, 11.202, 22.607], [-7.841, 12.019, 22.623], [-1.823, 5.996, 22.643], [-4.618, 10.641, 23.634], [1.378, 4.687, 23.592], [-5.151, 7.088, 23.826], [0.839, 1.131, 23.767], [-3.716, 3.974, 24.786], [-9.76, 10.008, 24.764], [-3.6, 8.658, 24.809], [2.383, 2.7, 24.78], [-0.565, 5.698, 24.79], [-6.589, 11.716, 24.79], [-7.452, 9.46, 24.794], [-1.423, 3.418, 24.811]]}}, {"contact_face": "(01-12)", "contact_strains_percent": [-0.2, -6.4], "area_angstrom2": 96.3, "formula": "Rh19Se95Zn45", "electron_barrier_eV": 1.65, "hole_barrier_eV": 0.64, "interface_energy_J_per_m2": 1.07, "rough_electron_barriers_at_the_semiconductors_upper_and_lower_faces_from_the_field_in_its_middle_eV": [1.26, 2.04], "k_mesh": [4, 2, 1], "largest_force_eV_per_angstrom": 0.031, "relaxation_settled": true, "thickest_mixed_layer_angstrom": 0.1, "contact_atoms": 65, "contact_atoms_over_3.6_angstrom_from_the_semiconductors": 45, "structure_from_the_learned_potential": {"lattice_angstrom": [[8.015, 0.0, 0.0], [0.0, 12.022, 0.0], [-3.915, 1.923, 36.115]], "species": ["Se", "Se", "Se", "Se", "Rh", "Rh", "Rh", "Rh", "Se", "Se", "Se", "Se", "Se", "Se", "Se", "Se", "Zn", "Zn", "Zn", "Se", "Se", "Se", "Se", "Se", "Se", "Zn", "Zn", "Zn", "Zn", "Zn", "Zn", "Se", "Se", "Se", "Se", "Se", "Se", "Zn", "Zn", "Zn", "Zn", "Zn", "Zn", "Se", "Se", "Se", "Se", "Se", "Se", "Zn", "Zn", "Zn", "Zn", "Zn", "Zn", "Se", "Se", "Se", "Se", "Se", "Se", "Zn", "Zn", "Zn", "Zn", "Zn", "Zn", "Se", "Se", "Se", "Se", "Se", "Se", "Zn", "Zn", "Zn", "Zn", "Zn", "Zn", "Se", "Se", "Se", "Se", "Se", "Se", "Zn", "Zn", "Zn", "Zn", "Zn", "Zn", "Se", "Se", "Se", "Se", "Se", "Se", "Zn", "Zn", "Zn", "Zn", "Zn", "Zn", "Se", "Se", "Se", "Se", "Se", "Se", "Rh", "Se", "Rh", "Se", "Rh", "Se", "Se", "Se", "Se", "Se", "Se", "Rh", "Se", "Rh", "Se", "Rh", "Se", "Rh", "Se", "Se", "Se", "Se", "Se", "Se", "Rh", "Rh", "Se", "Se", "Se", "Se", "Se", "Se", "Se", "Se", "Rh", "Rh", "Rh", "Rh", "Se", "Se", "Se", "Se", "Se", "Se", "Se", "Se", "Rh", "Rh", "Se", "Se"], "cartesian_positions_angstrom": [[5.914, 9.384, -13.532], [5.944, 3.431, -13.428], [-0.012, 6.496, -13.187], [0.038, 0.501, -13.19], [7.933, 10.149, -12.484], [3.868, 10.167, -12.534], [3.9, 4.165, -12.367], [-0.003, 4.164, -12.344], [4.88, 6.401, -12.308], [5.035, 0.241, -12.258], [3.031, 7.869, -12.35], [7.602, 7.991, -11.261], [7.927, 1.971, -11.216], [1.953, 4.917, -10.98], [1.914, 10.722, -11.184], [3.881, 2.042, -11.111], [1.887, 8.495, -10.232], [1.867, 1.472, -9.749], [5.897, 1.994, -9.43], [5.985, 11.843, -8.545], [6.032, 4.249, -8.715], [1.988, 3.753, -8.771], [6.034, 8.153, -8.58], [1.979, 11.749, -8.215], [2.029, 7.471, -8.199], [4.172, 4.084, -7.158], [7.918, 8.035, -7.147], [7.861, 4.066, -7.144], [4.134, 8.067, -7.16], [4.085, -0.001, -7.038], [7.891, -0.016, -7.036], [4.009, 2.074, -5.702], [4.022, 6.013, -5.658], [4.016, 10.008, -5.613], [-0.006, 2.057, -5.694], [-0.008, 6.0, -5.65], [-0.011, 9.996, -5.61], [6.011, 10.018, -4.25], [6.011, 2.004, -4.25], [6.011, 6.011, -4.25], [2.004, 10.018, -4.25], [2.004, 2.004, -4.25], [2.004, 6.011, -4.25], [6.011, 12.022, -2.834], [6.011, 4.007, -2.834], [6.011, 8.014, -2.834], [2.004, 12.022, -2.834], [2.004, 4.007, -2.834], [2.004, 8.014, -2.834], [0.0, 8.014, -1.417], [0.0, 0.0, -1.417], [0.0, 4.007, -1.417], [4.007, 8.014, -1.417], [4.007, 0.0, -1.417], [4.007, 4.007, -1.417], [0.0, 10.018, 0.0], [0.0, 2.004, 0.0], [0.0, 6.011, 0.0], [4.007, 10.018, 0.0], [4.007, 2.004, 0.0], [4.007, 6.011, 0.0], [2.004, 6.011, 1.417], [2.004, 10.018, 1.417], [2.004, 2.004, 1.417], [6.011, 6.011, 1.417], [6.011, 10.018, 1.417], [6.011, 2.004, 1.417], [2.004, 8.014, 2.834], [2.004, 12.022, 2.834], [2.004, 4.007, 2.834], [6.011, 8.014, 2.834], [6.011, 12.022, 2.834], [6.011, 4.007, 2.834], [4.007, 4.007, 4.25], [4.007, 8.014, 4.25], [4.007, 0.0, 4.25], [0.0, 4.007, 4.25], [0.0, 8.014, 4.25], [0.0, 0.0, 4.25], [4.015, 6.008, 5.665], [4.029, 10.037, 5.679], [3.993, 1.99, 5.697], [-0.008, 6.01, 5.643], [0.006, 10.028, 5.669], [-0.024, 1.989, 5.676], [1.991, 5.993, 7.036], [6.025, 5.985, 7.074], [2.015, 10.07, 7.075], [6.03, 10.121, 7.111], [1.972, 1.948, 7.108], [6.0, 1.944, 7.131], [6.098, 8.046, 8.416], [2.072, 8.012, 8.438], [1.889, 4.012, 8.458], [5.97, 3.986, 8.491], [1.95, 11.99, 8.587], [6.062, 0.009, 8.674], [4.126, 8.028, 9.782], [3.912, 3.877, 9.812], [0.066, 8.175, 9.823], [7.925, 3.822, 9.958], [3.967, 0.029, 9.989], [0.068, 0.144, 10.244], [0.273, 6.088, 11.065], [3.717, 5.98, 11.113], [4.053, 9.887, 11.297], [3.831, 2.036, 11.33], [0.106, 9.921, 11.521], [7.983, 2.142, 11.626], [2.164, 9.327, 12.914], [6.947, 6.769, 12.903], [6.035, 9.38, 12.943], [5.084, 5.212, 12.915], [2.025, 2.477, 13.116], [5.912, 11.767, 13.441], [2.054, 11.659, 13.808], [1.979, 5.076, 13.77], [4.073, 8.472, 14.084], [4.138, 2.328, 14.21], [1.106, 8.271, 14.866], [0.042, 5.962, 15.058], [7.186, 9.642, 15.084], [4.019, 5.93, 15.064], [7.031, 3.709, 15.127], [7.949, 11.972, 15.174], [0.868, 2.213, 15.153], [4.122, 0.059, 15.221], [3.975, 9.77, 16.125], [3.926, 3.722, 16.17], [6.05, 6.753, 16.229], [6.063, 0.773, 16.408], [2.976, 6.704, 17.226], [2.942, 0.756, 17.294], [6.044, 9.007, 17.242], [6.032, 3.062, 17.331], [1.103, 11.342, 17.272], [1.092, 5.323, 17.227], [6.032, 11.292, 18.328], [6.044, 5.325, 18.297], [0.123, 8.352, 18.434], [0.112, 2.384, 18.527], [5.006, 8.364, 19.419], [4.984, 2.364, 19.479], [4.024, 0.045, 19.457], [4.051, 6.05, 19.46], [0.025, 0.048, 19.452], [0.038, 6.061, 19.449], [3.077, 9.738, 19.459], [3.072, 3.756, 19.528], [7.973, 9.725, 20.404], [7.972, 3.754, 20.492], [2.054, 6.773, 20.629], [2.039, 0.789, 20.625], [6.984, 6.816, 21.628], [6.957, 0.805, 21.561], [2.034, 9.029, 21.625], [2.05, 3.071, 21.701], [5.077, 11.403, 21.591], [5.127, 5.405, 21.651]]}, "structure_relaxed_in_r2scan": {"lattice_angstrom": [[8.015, 0.0, 0.0], [0.0, 12.022, 0.0], [-3.922, 2.031, 36.099]], "species": ["Se", "Se", "Se", "Se", "Rh", "Rh", "Rh", "Rh", "Se", "Se", "Se", "Se", "Se", "Se", "Se", "Se", "Zn", "Zn", "Zn", "Se", "Se", "Se", "Se", "Se", "Se", "Zn", "Zn", "Zn", "Zn", "Zn", "Zn", "Se", "Se", "Se", "Se", "Se", "Se", "Zn", "Zn", "Zn", "Zn", "Zn", "Zn", "Se", "Se", "Se", "Se", "Se", "Se", "Zn", "Zn", "Zn", "Zn", "Zn", "Zn", "Se", "Se", "Se", "Se", "Se", "Se", "Zn", "Zn", "Zn", "Zn", "Zn", "Zn", "Se", "Se", "Se", "Se", "Se", "Se", "Zn", "Zn", "Zn", "Zn", "Zn", "Zn", "Se", "Se", "Se", "Se", "Se", "Se", "Zn", "Zn", "Zn", "Zn", "Zn", "Zn", "Se", "Se", "Se", "Se", "Se", "Se", "Zn", "Zn", "Zn", "Zn", "Zn", "Zn", "Se", "Se", "Se", "Se", "Se", "Se", "Rh", "Se", "Rh", "Se", "Rh", "Se", "Se", "Se", "Se", "Se", "Se", "Rh", "Se", "Rh", "Se", "Rh", "Se", "Rh", "Se", "Se", "Se", "Se", "Se", "Se", "Rh", "Rh", "Se", "Se", "Se", "Se", "Se", "Se", "Se", "Se", "Rh", "Rh", "Rh", "Rh", "Se", "Se", "Se", "Se", "Se", "Se", "Se", "Se", "Rh", "Rh", "Se", "Se"], "cartesian_positions_angstrom": [[5.908, 9.352, -13.487], [5.956, 3.41, -13.361], [0.003, 6.471, -13.197], [0.034, 0.463, -13.169], [7.899, 10.129, -12.431], [3.857, 10.128, -12.518], [3.931, 4.177, -12.29], [0.014, 4.154, -12.308], [4.856, 6.411, -12.271], [4.997, 0.216, -12.251], [2.991, 7.849, -12.388], [7.615, 7.913, -11.261], [7.932, 1.96, -11.21], [1.94, 4.948, -10.913], [1.9, 10.754, -11.156], [3.816, 2.018, -11.148], [1.887, 8.506, -10.23], [1.838, 1.579, -9.636], [5.844, 2.02, -9.417], [5.969, 11.862, -8.557], [6.014, 4.273, -8.717], [1.976, 3.82, -8.7], [6.081, 8.2, -8.588], [1.957, 11.744, -8.254], [2.069, 7.497, -8.201], [4.19, 4.088, -7.127], [7.956, 8.037, -7.129], [7.826, 4.075, -7.127], [4.171, 8.065, -7.143], [4.076, -0.014, -7.044], [7.866, -0.022, -7.037], [4.001, 2.062, -5.711], [4.031, 6.021, -5.657], [4.02, 10.012, -5.62], [-0.005, 2.054, -5.708], [-0.01, 6.005, -5.651], [-0.011, 10.004, -5.615], [6.011, 10.018, -4.25], [6.011, 2.004, -4.25], [6.011, 6.011, -4.25], [2.004, 10.018, -4.25], [2.004, 2.004, -4.25], [2.004, 6.011, -4.25], [6.011, 12.022, -2.834], [6.011, 4.007, -2.834], [6.011, 8.014, -2.834], [2.004, 12.022, -2.834], [2.004, 4.007, -2.834], [2.004, 8.014, -2.834], [0.0, 8.014, -1.417], [0.0, 0.0, -1.417], [0.0, 4.007, -1.417], [4.007, 8.014, -1.417], [4.007, 0.0, -1.417], [4.007, 4.007, -1.417], [0.0, 10.018, 0.0], [0.0, 2.004, 0.0], [0.0, 6.011, 0.0], [4.007, 10.018, 0.0], [4.007, 2.004, 0.0], [4.007, 6.011, 0.0], [2.004, 6.011, 1.417], [2.004, 10.018, 1.417], [2.004, 2.004, 1.417], [6.011, 6.011, 1.417], [6.011, 10.018, 1.417], [6.011, 2.004, 1.417], [2.004, 8.014, 2.834], [2.004, 12.022, 2.834], [2.004, 4.007, 2.834], [6.011, 8.014, 2.834], [6.011, 12.022, 2.834], [6.011, 4.007, 2.834], [4.007, 4.007, 4.25], [4.007, 8.014, 4.25], [4.007, 0.0, 4.25], [0.0, 4.007, 4.25], [0.0, 8.014, 4.25], [0.0, 0.0, 4.25], [4.016, 6.0, 5.676], [4.03, 10.026, 5.677], [3.995, 1.985, 5.706], [-0.008, 6.003, 5.649], [0.008, 10.017, 5.667], [-0.017, 1.985, 5.682], [1.987, 5.967, 7.037], [6.028, 5.943, 7.076], [2.017, 10.034, 7.06], [6.032, 10.076, 7.094], [1.975, 1.922, 7.112], [6.006, 1.922, 7.124], [6.092, 8.002, 8.42], [2.062, 7.983, 8.443], [1.901, 3.987, 8.475], [5.993, 3.951, 8.511], [1.963, 11.945, 8.572], [6.068, -0.037, 8.635], [4.111, 7.991, 9.777], [3.932, 3.844, 9.816], [0.056, 8.105, 9.828], [7.957, 3.729, 9.965], [3.991, -0.041, 9.96], [0.058, 0.056, 10.176], [0.263, 6.041, 11.13], [3.712, 5.925, 11.151], [4.078, 9.836, 11.29], [3.846, 1.957, 11.289], [0.112, 9.871, 11.528], [7.965, 2.003, 11.598], [2.17, 9.258, 12.913], [6.947, 6.81, 12.936], [6.067, 9.35, 12.974], [5.077, 5.227, 12.974], [2.013, 2.182, 13.026], [5.887, 11.769, 13.364], [2.063, 11.699, 13.737], [1.992, 5.279, 13.882], [4.08, 8.485, 14.109], [4.116, 2.357, 14.17], [1.135, 8.304, 14.898], [0.03, 6.07, 15.112], [7.212, 9.683, 15.119], [4.038, 6.025, 15.108], [7.04, 3.791, 15.117], [7.938, 12.016, 15.16], [0.872, 2.262, 15.101], [4.134, 0.094, 15.19], [3.971, 9.836, 16.131], [3.899, 3.774, 16.16], [6.042, 6.818, 16.267], [6.06, 0.806, 16.379], [2.978, 6.773, 17.249], [2.957, 0.801, 17.263], [6.034, 9.07, 17.264], [6.023, 3.106, 17.32], [1.083, 11.428, 17.252], [1.09, 5.383, 17.243], [6.024, 11.356, 18.329], [6.034, 5.375, 18.301], [0.106, 8.41, 18.464], [0.094, 2.446, 18.524], [4.996, 8.406, 19.438], [4.977, 2.401, 19.463], [4.011, 0.1, 19.458], [4.04, 6.101, 19.474], [0.018, 0.116, 19.457], [0.034, 6.124, 19.471], [3.07, 9.808, 19.487], [3.072, 3.823, 19.548], [7.972, 9.802, 20.427], [7.959, 3.824, 20.505], [2.051, 6.833, 20.672], [2.03, 0.85, 20.634], [6.991, 6.851, 21.64], [6.935, 0.876, 21.566], [2.025, 9.103, 21.646], [2.047, 3.161, 21.719], [5.046, 11.464, 21.619], [5.12, 5.455, 21.673]]}}], "notes_on_the_results": {"notes": ["at hole barriers under 0.21 eV the Fermi level is inside r²SCAN's own valence band, whose holes may hold the barrier up", "the search could add or remove atoms at the chemical potentials given, as if from a reservoir, and the interface energy includes what that gained; had the two crystals been their only source, with pure elements left over, the same cells would give 0.91 J/m², or less if those elements reacted in turn", "the calculated gap is 0.2 to 0.4 eV narrower than the measured one"]}, "run_times": ["structure search with the learned potential PET-MAD, 7 runs (127 to 181 atoms): 441 to 919 s each on 16 vCPUs (AMD EPYC, Intel Xeon).", "r²SCAN relaxation in our DFT code, 2 runs (173 to 181 atoms): 171 to 261 s each on 60 vCPUs (AMD EPYC, Intel Xeon).", "r²SCAN single point in our DFT code (173 atoms): 615 s on 60 vCPUs (Intel Xeon).", "r²SCAN relaxation in our DFT code, 2 runs (132 to 159 atoms): 128 to 475 s each on 16 vCPUs (AMD EPYC, Intel Xeon).", "r²SCAN single point in our DFT code (132 atoms): 286 s on 16 vCPUs (Intel Xeon).", "r²SCAN single point in our DFT code, 2 runs (159 to 181 atoms): 104 to 261 s each on 60 vCPUs (AMD EPYC, Intel Xeon)."]}